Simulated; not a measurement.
{"formula": "LaInSe2", "space_group": "Amm2", "property": "Seebeck coefficient against doping and temperature", "of": {"carriers": "holes"}, "method": {"name": "Boltzmann equation at a constant relaxation time, on HSE06's bands with spin–orbit coupling, as our own script fitted them to its levels and r²SCAN's", "program": "The DFT code and BoltzTraP2 26.3.1", "known_error": "In our tests on 16 doped crystals with gaps under 1 eV in r²SCAN, it missed 66 measured coefficients by 20 μV/K in the median, and nine in ten by under 70."}, "notes": ["BoltzTraP2 interpolated the bands from 461 k-points that symmetry leaves distinct, and misses further points near the edges by about 1 meV.", "The undoped values hang on the gap, and the coefficient above all on the assumption that electrons and holes have the same relaxation time. At 300 K they hold only for a perfect crystal, since a real one's defects can outnumber so few carriers.", "Each mass is that of one parabolic band with as many holes and the same conductivity or Seebeck coefficient. Those are of the holes alone, and count the undoped crystal's own among them.", "The values without an axis are for grains of all orientations side by side.", "While one sign of carrier conducts, the coefficient depends on how the relaxation time changes with energy, and not on its length. The second set of values has scattering in proportion to the density of states, which in doped crystals missed measurements by more, nearly always falling short, and sometimes had the wrong sign.", "Doping only moves the Fermi level in the static crystal's bands, which is crude at 10²¹ per cm³. Phonon drag and polarons are left out, and whether the crystal can be so doped or so heated isn't calculated."], "caution": "Some of these results are doubtful; see the notes after them.", "values": {"net_doping_per_cm3": [1e+18, 1e+19, 1e+20, 1e+21], "seebeck_coefficient_microvolt_per_K": {"300 K": [378, 190, 61, null], "600 K": [131, 260, 122, null], "900 K": [56, 163, 173, null]}, "seebeck_coefficient_with_scattering_by_density_of_states_microvolt_per_K": {"300 K": [333, 148, 29, null], "600 K": [271, 216, 64, null], "900 K": [179, 194, 97, null]}, "seebeck_coefficient_by_axis_microvolt_per_K": {"a": {"300 K": [380, 190, 59, null], "600 K": [150, 259, 117, null], "900 K": [66, 168, 168, null]}, "b": {"300 K": [381, 194, 69, null], "600 K": [53, 263, 136, null], "900 K": [0, 131, 186, null]}, "c": {"300 K": [368, 180, 52, null], "600 K": [319, 258, 102, null], "900 K": [258, 258, 146, null]}}, "conductivity_over_relaxation_time_1e18_per_ohm_m_s": {"300 K": [0.076, 0.77, 7.7, null], "600 K": [0.26, 0.81, 7.7, null], "900 K": [1.2, 1.4, 7.6, null]}, "conductivity_over_relaxation_time_by_axis_1e18_per_ohm_m_s": {"a": {"300 K": [0.11, 1.2, 11, null], "600 K": [0.38, 1.2, 11, null], "900 K": [1.7, 2.1, 11, null]}, "b": {"300 K": [0.075, 0.77, 8.5, null], "600 K": [0.31, 0.86, 8.8, null], "900 K": [1.5, 1.7, 9.1, null]}, "c": {"300 K": [0.039, 0.38, 3.2, null], "600 K": [0.093, 0.36, 3.0, null], "900 K": [0.34, 0.5, 2.8, null]}}, "undoped_seebeck_coefficient_microvolt_per_K": {"300 K": 59, "600 K": 41, "900 K": 41}, "undoped_seebeck_coefficient_with_scattering_by_density_of_states_microvolt_per_K": {"300 K": 456, "600 K": 252, "900 K": 175}, "undoped_seebeck_coefficient_by_axis_microvolt_per_K": {"a": {"300 K": 112, "600 K": 64, "900 K": 51}, "b": {"300 K": -107, "600 K": -51, "900 K": -16}, "c": {"300 K": 404, "600 K": 303, "900 K": 256}}, "undoped_conductivity_over_relaxation_time_1e18_per_ohm_m_s": {"300 K": 0.0039, "600 K": 0.24, "900 K": 1.2}, "undoped_conductivity_over_relaxation_time_by_axis_1e18_per_ohm_m_s": {"a": {"300 K": 0.0056, "600 K": 0.34, "900 K": 1.7}, "b": {"300 K": 0.0048, "600 K": 0.3, "900 K": 1.5}, "c": {"300 K": 0.0015, "600 K": 0.075, "900 K": 0.33}}, "undoped_carriers_of_each_sign_per_cm3": {"300 K": 3.1e+16, "600 K": 1.9e+18, "900 K": 9.3e+18}, "fermi_level_below_the_valence_band_top_eV": {"300 K": [-0.05, 0.02, 0.18, null], "600 K": [-0.1, -0.02, 0.17, null], "900 K": [-0.1, -0.06, 0.14, null]}, "conductivity_mass_in_electron_masses": {"300 K": [0.37, 0.37, 0.36, null], "600 K": [0.36, 0.36, 0.37, null], "900 K": [0.37, 0.37, 0.37, null]}, "seebeck_mass_in_electron_masses": {"300 K": [0.41, 0.41, 0.45, null], "600 K": [0.43, 0.44, 0.5, null], "900 K": [0.49, 0.49, 0.56, null]}, "highest_power_factor_over_relaxation_time_1e10_W_per_m_K2_s": {"300 K": 5.1, "600 K": 19, "900 K": 39}, "doping_at_that_power_factor_per_cm3": {"300 K": 7e+20, "600 K": 7e+20, "900 K": 8e+20}, "seebeck_coefficient_at_that_power_factor_microvolt_per_K": {"300 K": 32, "600 K": 61, "900 K": 85}, "with_a_coefficient_of_at_least_100_microvolt_per_K": {"highest_power_factor_over_relaxation_time_1e10_W_per_m_K2_s": {"300 K": 3.1, "600 K": 13, "900 K": 37}, "doping_at_that_power_factor_per_cm3": {"300 K": 3e+19, "600 K": 2e+20, "900 K": 5e+20}, "seebeck_coefficient_at_that_power_factor_microvolt_per_K": {"300 K": 119, "600 K": 100, "900 K": 101}}, "gap_of_these_bands_eV": 0.32}, "structure": {"cell": {"a": 4.424, "b": 4.167, "c": 11.365}, "sites": [["La", "2a", 0, 0, 0], ["In", "2b", 0.5, 0, 0.2112], ["Se", "2a", 0, 0, 0.7139], ["Se", "2b", 0.5, 0, 0.4428]], "relaxed_in": "r²SCAN+rVV10", "starting_structure": "a calculated one from the Alexandria database"}, "ground_state": {"method": "r²SCAN+rVV10", "program": "dft", "energy_above_hull_meV_per_atom": 22, "magnetic_order": "none"}, "notes_on_the_results": {"notes": ["The bands are r²SCAN's, corrected by a fit to HSE06's own levels at 65 k-points. Near the edges the fit misses a point that is left out of it by about 6 meV, on average.", "The bands have a gap of 0.32 eV, against a gap of 0.19 eV in r²SCAN with spin–orbit coupling. HSE06 places f bands only roughly, so these results would be unreliable if the narrow f bands of La lay near a band edge, which this calculation doesn't tell.", "Within 0.3 eV of their top, the valence bands have maxima at the zone-boundary point k = (0.5, 0, 1) (one valley). Here k is in the reciprocal axes of the conventional cell. Valleys with a barrier of under 15 meV between them count as one.", "The undoped crystal's own electrons and holes change the coefficient by 10 μV/K or more up to 10¹⁹ per cm³ at 600 K and up to 10¹⁹ at 900 K, and the second set's often at heavier doping and lower temperature too. Those values hang on the gap, and on giving electrons and holes the same relaxation time.", "A null Seebeck coefficient at one doping is where the Fermi level would lie over 0.5 eV beyond the gap, which wasn't calculated.", "The highest power factor is sought among the dopings of 10¹⁷ to 10²¹ per cm³ that give the coefficient the carriers' own sign, and leave the Fermi level within 0.5 eV of the gap. At 300, 600 and 900 K it is still rising at one of those limits. At 300, 600 and 900 K its coefficient is under 100 μV/K in size, so the carriers' own conduction of heat would leave a poor thermoelectric.", "The remaining notes are on the crystal's structure and ground state.", "In r²SCAN+rVV10, a gap as narrow as this crystal's is often half the real one, or less."]}, "run_times": {"this_property": ["r²SCAN single point, 2 runs (4 atoms): 7 s (100 k-points) and 12 s (420 k-points) on 4 vCPUs (AMD EPYC).", "r²SCAN single point with band energies, 3 runs (4 atoms, 200 k-points): from 8 s (bands at 14 k-points) to 17 s (bands at 216 k-points) on 4 vCPUs (AMD EPYC), summing to 36 s.", "r²SCAN+SOC single point with band energies, 5 runs (4 atoms, 200 k-points): from 8 s (bands at 80 k-points) to 19 s (bands at 151 k-points) on 16 vCPUs, summing to 79 s.", "r²SCAN+SOC single point with band energies, 3 runs (4 atoms, 200 k-points): from 25 s (bands at 4 k-points) to 41 s (bands at 19 k-points) on 4 vCPUs (Intel Xeon), summing to 99 s.", "Gaussian-process model of a hybrid's correction to the bands, 3 runs: 2 s each on 4 vCPUs (AMD EPYC), summing to 6 s.", "HSE06+SOC single point with band energies, 2 runs (4 atoms, 72 k-points, light settings): 38 s (bands at 24 k-points) and 1.9 min (bands at 19 k-points) on 16 vCPUs.", "BoltzTraP2, band interpolation and Boltzmann transport (4 atoms, 6 bands, 461 irreducible k-points): 30 s on 4 vCPUs (AMD EPYC).", "BoltzTraP2, band interpolation and search for valleys (4 atoms, 6 bands, 461 irreducible k-points): 25 s on 4 vCPUs (AMD EPYC).", "Together these used 77 vCPU-minutes."]}}